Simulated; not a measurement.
{"formula": "Ba2SeS", "space_group": "R-3m", "property": "surface energy and band edges", "of": {"face": "(1 0 -1 4)", "termination": "Ba2SeS, with Ba2SeS at 3.25 Å beneath it as cut"}, "method": {"name": "r²SCAN+rVV10 on a slab, with HSE06 for the band edges that are marked so", "program": "dft", "known_error": "In our tests on ten faces, ionisation energies were on average 0.4 eV off in HSE06 and 0.8 in r²SCAN, and up to 1.1 and 1.7 too low (MgO), and seven faces' affinities 0.3 and 0.4 eV off on average, and up to 0.9 and 1.2; the surface energy is untested."}, "notes": ["The band edges are the crystal's own, and leave out the face's states in the gap.", "The cut breaks 4.7 Ba–S (3.21 Å) and 4.7 Ba–Se (3.29 Å) bonds per nm², for the two new faces together.", "The slab is bare and stoichiometric. A learned potential (PET-OMat) chose its cut and starting positions, from which r²SCAN+rVV10 relaxed it, with its middle held. A reconstruction may have been missed.", "The remaining notes are on the crystal's structure and ground state.", "The gap in r²SCAN+rVV10 is typically 20 to 30% too narrow, by our tests."], "structure": {"cell": {"a": 4.595, "c": 22.526}, "sites": [["Ba", "6c", 0, 0, 0.2473], ["Se", "3a", 0, 0, 0], ["S", "3b", 0, 0, 0.5]], "relaxed_in": "r²SCAN+rVV10", "starting_structure": "a calculated one from the Alexandria database", "slab": {"atoms": 28, "thickness_A": 22.7, "surface_cell": {"a": 4.59, "b": 9.19, "gamma": 90.0}}}, "values": {"surface_energy_J_per_m2": 0.45, "ionisation_energy_eV": 4.58, "electron_affinity_eV": 2.22, "ionisation_energy_hse06_eV": 4.87, "electron_affinity_hse06_eV": 1.97, "gap_at_face_eV": 2.19, "filled_surface_states_above_valence_top_eV": 0.16, "tensile_surface_stress_averaged_over_directions_N_per_m": 0.7, "outer_atoms_move_out_from_slab_middle_A": {"Ba": -0.05, "Se": 0.01, "S": -0.09}}, "ground_state": {"method": "r²SCAN+rVV10", "program": "dft", "energy_above_hull_meV_per_atom": 4, "magnetic_order": "none"}, "run_times": {"this_property": ["The learned potential PET-OMat, first guess at the structure, which DFT may not use (4 atoms): 7 s on 4 vCPUs (AMD EPYC).", "The learned potential PET-OMat, screening and relaxations of candidate slabs, 3 runs (at most 128 atoms): from 32 s (1 face) to 1.7 min (13 faces) on 16 vCPUs (AMD EPYC), summing to 3.1 min.", "r²SCAN+rVV10 relaxation in a fixed cell, 6 runs (cell with vacuum): from 10 s (20 atoms, 8 k-points, 4 steps) to 47 s (48 atoms, 4 k-points, 5 steps) on 16 vCPUs (AMD EPYC), summing to 3.1 min.", "r²SCAN+rVV10 single point, 7 runs (cell with vacuum): from 11 s (28 atoms, 15 k-points) to 59 s (64 atoms, 6 k-points) on 16 vCPUs (AMD EPYC), summing to 2.6 min.", "r²SCAN+rVV10 single point, 5 runs: from 7 s (4 atoms, 102 k-points) to 23 s (32 atoms, 2 k-points, cell with vacuum) on 4 vCPUs (AMD EPYC), summing to 65 s.", "r²SCAN+rVV10 single point with band energies, 3 runs (cell with vacuum): from 26 s (28 atoms, 15 k-points, bands at 18 k-points) to 1.8 min (64 atoms, 6 k-points, bands at 14 k-points) on 16 vCPUs, summing to 3.5 min.", "r²SCAN+rVV10 single point with band energies, 2 runs (4 atoms, bands at 1 k-point): 4 s (64 k-points) and 4 s (49 k-points) on 4 vCPUs (AMD EPYC).", "HSE06 single point, 4 runs: from 6 s (4 atoms, 64 k-points) to 66 s (48 atoms, 2 k-points, cell with vacuum) on 16 vCPUs, summing to 2.3 min.", "Together these used 4.0 vCPU-hours.", "These runs were for 3 cuts of its faces together."]}}